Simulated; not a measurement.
{"formula": "ScCoZn", "space_group": "P-62m", "property": "relaxed structure and formation energy", "method": {"name": "r²SCAN", "program": "dft", "known_error": "On magnetic metals in our tests, it missed measured formation enthalpies by 0.08 eV per atom and volumes by 2% on average. Its competing phases and elements may have used any of our builds. Put on one zero, their energies agreed within 0.13 meV per atom in nine of ten, but about one magnetic run in fifty ended in another state."}, "notes": ["A learned potential took the relaxation's first steps, and DFT finished it. No distortion of lower symmetry was looked for, except any that an order of spins or orbitals brings, so the crystal may be unstable against one.", "The hull is built from a list of measured and predicted phases of these elements, in the same method. Most of those were relaxed by a learned potential and then loosely by DFT, which in a few left the potential's cell as it was.", "In our tests the cohesive energies of 22 transition metals missed by 0.4 eV per atom on average, and a compound carries its elements' errors in proportion.", "The states at the Fermi level are averaged over about 0.1 eV.", "A label such as Co1 counts that element's sites, in the structure's order.", "The formation energy is relative to hcp Sc (ferromagnetic in r²SCAN, unlike the real metal; the moments lower that metal by about 40 meV per Sc atom), ferromagnetic fcc Co (lower in r²SCAN than its usual form) and hcp Zn.", "Our list of phases has no other structure of this formula, so none was compared.", "r²SCAN puts the magnetic metals Cr, Fe and Co too low in energy beside many of their compounds, so one that has been made can seem unstable, most of all where that element is among its competing phases. In our tests, the formation energies of CoSb, Co₂P, Zr₂Co, HfCo₂, FeGe, FeSi and Cr₃Si lay about 0.1 to 0.2 eV per atom above measured ones, but those of Pt's alloys with Cr or Fe (CrPt₃, FePt, FePt₃ and Fe₃Pt) lay about as far below.", "r²SCAN can give a metal moments that are too large, or that the real one lacks, and can choose the wrong order."], "values": {"formation_energy_eV_per_atom": -0.199, "energy_above_hull_meV_per_atom": 142, "cohesive_energy_eV_per_atom": 3.61, "band_gap_eV": 0.0, "states_at_fermi_level_per_eV_per_atom": 0.78, "unenhanced_sommerfeld_coefficient_mJ_per_K2_per_mol_of_atoms": 1.84, "density_g_per_cm3": 6.1, "volume_Å3_per_atom": 15.35, "magnetic_order": "ferrimagnetic", "kind_of_order_is_decided_in_this_method": true, "net_moment_μB_per_formula_unit": 0.28, "dimensions_of_bonding": 3, "is_polar": false, "nearest_neighbours_Å": {"Co–Zn": 2.46, "Sc–Co": 2.7}, "neighbours": {"Sc": "5 Co (4 at 2.70 and 1 at 2.71 Å), 6 Zn (2 at 2.90 and 4 at 2.95 Å) and 6 Sc (2 at 3.49 and 4 at 3.57 Å)", "Co1": "6 Zn at 2.46 Å and 3 Sc at 2.71 Å", "Co2": "3 Zn at 2.56 Å and 6 Sc at 2.70 Å", "Zn": "4 Co (2 at 2.46 and 2 at 2.56 Å), 6 Sc (2 at 2.90 and 4 at 2.95 Å) and 2 Zn at 2.99 Å"}, "shortest_distances_of_other_pairs_Å": {"Co–Co": 3.49}, "lowest_mixture_of_other_formulas": [{"formula": "ScCo2", "space_group": "Fd-3m", "share_of_atoms": 0.5, "formation_energy_eV_per_atom": -0.275, "structure_is_from": "the Materials Project"}, {"formula": "ScZn2", "space_group": "P6/mmm", "share_of_atoms": 0.5, "formation_energy_eV_per_atom": -0.407, "structure_is_by_analogy": true}], "energy_above_that_mixture_meV_per_atom": 142}, "structure": {"cell": {"a": 6.759, "c": 3.492}, "sites": [["Sc", "3f", 0.401, 0, 0], ["Co", "1a", 0, 0, 0], ["Co", "2d", "1/3", "2/3", 0.5], ["Zn", "3g", 0.7443, 0, 0.5]], "relaxed_in": "r²SCAN", "before_relaxation": {"source": "a calculated one from the Open Quantum Materials Database", "space_group": "P-62m", "cell": {"a": 6.723, "c": 3.54}, "sites": [["Sc", "3f", 0.4055, 0, 0], ["Co", "1a", 0, 0, 0], ["Co", "2d", "1/3", "2/3", 0.5], ["Zn", "3g", 0.7456, 0, 0.5]]}}, "run_times": {"relaxation_and_ground_state": ["The learned potential PET-OMat, first guess at the structure, which DFT may not use (9 atoms): 7 s on 4 vCPUs (AMD EPYC).", "r²SCAN single point, 8 runs (9 atoms): from 13 s (112 k-points, spin-polarised) to 57 s (896 k-points, spin-polarised) on 4 vCPUs (Intel Xeon), summing to 3.9 min.", "r²SCAN single point, 7 runs (18 atoms, spin-polarised): from 21 s (6×6×6 k-mesh, light settings) to 68 s (448 k-points) on 16 vCPUs (Intel Xeon), summing to 4.7 min.", "r²SCAN relaxation, 2 runs (spin-polarised): 27 s (9 atoms, 360 k-points, 6 steps) and 1.7 min (18 atoms, 162 k-points, 7 steps) on 16 vCPUs (Intel Xeon).", "r²SCAN single point with band energies (9 atoms, 896 k-points, bands at 158 k-points, spin-polarised): 34 s on 16 vCPUs (Intel Xeon).", "Together these used 2.2 vCPU-hours."]}}